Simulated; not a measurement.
{"formula": "MgZnMn4S8", "space_group": "I-4m2", "property": "magnetic ground state among collinear orders", "method": {"name": "r²SCAN", "program": "dft", "known_error": "On metals of V to Ni other than oxides and halides in our tests, it told rightly whether a magnet has a net moment or is an antiferromagnet in 82 of 96, made strong magnets' net moments 14% too large on average, and gave moments to 13 of 22 that have no magnetic order. Its competing phases and elements may have used any of our builds. Put on one zero, their energies agreed within 0.13 meV per atom in nine of ten, but about one magnetic run in fifty ended in another state."}, "notes": ["The moments are spins alone, and a site's is that within a sphere whose radius is about 0.4 of its atom's shortest bond.", "A label such as S1 counts that element's sites, in the structure's order.", "Plain r²SCAN's moments in the antiferromagnetic metals that we tested were about right where the measured ones are large, but 1 to 2 μB too high where those are about 2 μB or less. Plain r²SCAN also gives moments, small or large, to many metals that have no magnetic order.", "Without a U, r²SCAN can turn an insulating sulfide or selenide with moments into a metal, as r²SCAN did GaV₄S₈ in our tests, though most such metals had no gap in HSE06 either."], "caution": "Some of these results are doubtful; see the notes after them.", "values": {"magnetic_order": "antiferromagnetic", "kind_of_order_is_decided_in_this_method": false, "net_moment_μB_per_formula_unit": 0.0, "site_moments_μB": {"Mn": [3.64, -3.64], "S1": [0.03, -0.03], "S2": [0.04, -0.04]}, "list_of_orders": [{"order": "parallel spins", "energy_meV_per_magnetic_atom": 0}, {"order": "the ground state's order (spins opposed in 2/3 of the Mn–Mn pairs at 3.61 Å and 2/3 at 6.25 Å)", "energy_meV_per_magnetic_atom": 46}, {"order": "spins opposed in 1/4 of the Mn–Mn pairs at 3.61 Å and half at 6.25 Å", "energy_meV_per_magnetic_atom": 57}, {"order": "spins opposed in 1/3 of the Mn–Mn pairs at 3.61 Å and 2/3 at 6.25 Å", "energy_meV_per_magnetic_atom": 70}]}, "structure": {"cell": {"a": 7.39, "c": 9.632}, "sites": [["Mg", "2a", 0, 0, 0], ["Zn", "2c", 0, 0.5, 0.25], ["Mn", "8i", 0.2504, 0, 0.3752], ["S", "8i", 0.2302, 0, 0.6204], ["S", "8i", 0.2759, 0, 0.1325]], "relaxed_in": "r²SCAN", "starting_structure": "a calculated one from the Materials Project"}, "ground_state": {"method": "r²SCAN", "program": "dft", "energy_above_hull_meV_per_atom": 54}, "notes_on_the_results": {"notes": ["By their coarse meshes of k-points, the list's energies can be several meV off.", "The crystal's relaxation began in space group F-43m with 14 atoms in the primitive cell, and didn't keep that symmetry.", "Another structure of this formula, one from the Materials Project in space group I-4m2 too but with its atoms arranged differently, lies 11 meV per atom below the crystal.", "The magnetic order is undecided, since the lowest states are too close to rank with confidence. One of them has a net moment of 16.0 μB per formula unit, and the values are for another. Spins are opposed in all of the Mn–Mn pairs at 3.55 Å and in none at 3.69 Å. The spins form alternating (001) layers, 2.4 Å apart. In the usual cubic axes of the undistorted crystal, they are (100) layers.", "This is the lowest state found from six collinear starts. The list's distances and energies, per Mn, are from rougher runs with fewer k-points, on the structure relaxed from parallel spins. With the two compared states relaxed and with the full k-points, this state lies 3.8 meV per Mn below parallel spins. The list leaves out further states, from +87 up.", "This order ends lower than in the list, after a relaxation that strains the crystal by up to 5.8% and shifts atoms by up to 0.05 Å."]}}